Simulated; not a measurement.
{"formula": "Rb5LiO2Te", "space_group": "P4/mmm", "property": "spin–orbit splittings at the band edges", "method": {"name": "r²SCAN with spin–orbit coupling", "program": "dft", "known_error": "In our tests on 11 semiconductors with no atom heavier than tellurium, r²SCAN's split-off energies were typically 5% under the measured ones (in Carrier and Wei, arXiv:cond-mat/0403409), while its gaps are usually too narrow, and its spin splittings have had only one test against measurement (Sakano et al., arXiv:1205.3005)."}, "notes": ["The bands, and so the gap, were made self-consistent with spin–orbit coupling, with no atom moved.", "The crystal has an inversion, which with time reversal keeps every level twofold, so no band's spins are split.", "The remaining notes are on the crystal's structure and ground state.", "Without spin–orbit coupling, a narrow gap in r²SCAN+rVV10 of a compound of Sb, Te, Hg or Tl can be too wide as well as too narrow."], "structure": {"cell": {"a": 5.541, "c": 9.422}, "sites": [["Rb", "1a", 0, 0, 0], ["Rb", "4i", 0, 0.5, 0.2624], ["Li", "1b", 0, 0, 0.5], ["O", "2g", 0, 0, 0.3127], ["Te", "1c", 0.5, 0.5, 0]], "relaxed_in": "r²SCAN+rVV10", "starting_structure": "a calculated one from the Alexandria database"}, "values": {"r²SCAN_gap_without_the_coupling_eV": 1.16, "r²SCAN_gap_with_the_coupling_eV": 1.16, "valence_top_at": "Z", "conduction_bottom_at": "Γ", "valence_spin_splitting_meV": 0, "valence_spin_splitting_coefficient_α_eV_Å": 0, "conduction_spin_splitting_meV": 0, "conduction_spin_splitting_coefficient_α_eV_Å": 0}, "ground_state": {"method": "r²SCAN+rVV10", "program": "dft", "energy_above_hull_meV_per_atom": 41, "magnetic_order": "none"}, "notes_on_the_results": {"notes": ["Without the coupling, neither edge is a threefold level that lies clear of the other bands, so no split-off energy is given."]}, "run_times": {"this_property": ["r²SCAN single point, 2 runs (9 atoms): 4 s (36 k-points) and 12 s (128 k-points) on 4 vCPUs.", "r²SCAN single point with band energies, 2 runs (9 atoms, 36 k-points): 4 s (bands at 13 k-points) and 14 s (bands at 43 k-points) on 4 vCPUs.", "r²SCAN+SOC single point with band energies (9 atoms, 36 k-points, with a search for the band edges over many further k-points): 5 s on 16 vCPUs (AMD EPYC).", "Together these used 3.6 vCPU-minutes."]}}